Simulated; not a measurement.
{"formula": "K2H2P2O6·2H2O", "space_group": "P2_1/c", "property": "effective masses", "method": {"name": "r²SCAN without spin–orbit coupling or phonons, as the bare bands' conductivity masses, averaged over each edge's carriers at 300 K", "program": "The DFT code and BoltzTraP2 26.3.1", "known_error": "We have no test on bands as narrow as its holes', whose masses depend strongly on the functional, and whose real carriers often hop as small polarons, while in our tests the electrons' masses of 12 semiconductors were 8% off HSE06's."}, "notes": ["A carrier's mass is the harmonic mean over directions.", "The distance to the next band is the least at one k-point, among the states within 0.1 eV of the edge.", "Values are capped at 50 mₑ. A heavier mass is only rough, and the interpolation's noise can make it far too light.", "Coordinates of k are in the reciprocal axes of the conventional cell.", "The remaining notes are on the crystal's structure and ground state.", "The gap in r²SCAN is typically 20 to 30% too narrow, by our tests."], "caution": "Some of these results are doubtful; see the notes after them.", "values": {"electron_mass_mₑ": 1.0, "electron_masses_by_direction_mₑ": {"at 15° from [10−1]": 0.81, "along b": 0.96, "at 25° from [101]": 1.5}, "electron_density_of_states_mass_mₑ": 1.0, "effective_density_of_conduction_states_at_300_K_per_cm3": 2.7e+19, "conduction_bottom_at": "Γ", "distance_to_the_next_conduction_band_eV": 0.21, "hole_mass_mₑ": 8.1, "hole_masses_by_direction_mₑ": {"along c": 3.2, "along b": 17, "normal to the bc plane": "over 50"}, "hole_density_of_states_mass_mₑ": 14, "effective_density_of_valence_states_at_300_K_per_cm3": 1.4e+21, "valence_top_at": "near k = (0.22, 0.33, −0.44)", "distance_to_the_next_valence_band_eV": 0.0}, "structure": {"cell": {"a": 14.302, "b": 8.923, "c": 6.667, "beta": 98.26}, "sites": [["K", "4e", 0.1307, 0.1594, 0.1173], ["K", "4e", 0.3186, 0.6182, 0.9132], ["H", "4e", 0.0812, 0.6794, 0.7862], ["H", "4e", 0.2026, 0.5627, 0.3921], ["H", "4e", 0.3084, 0.5438, 0.4456], ["H", "4e", 0.3188, 0.1686, 0.5665], ["H", "4e", 0.3172, 0.2165, 0.8939], ["H", "4e", 0.4913, 0.1592, 0.3142], ["P", "4e", 0.0602, 0.5665, 0.0673], ["P", "4e", 0.4896, 0.0518, 0.8498], ["O", "4e", 0.0207, 0.7098, 0.1439], ["O", "4e", 0.1156, 0.6009, 0.8806], ["O", "4e", 0.1228, 0.0288, 0.717], ["O", "4e", 0.2554, 0.5931, 0.4951], ["O", "4e", 0.278, 0.2093, 0.4493], ["O", "4e", 0.3841, 0.0608, 0.778], ["O", "4e", 0.456, 0.6977, 0.6403], ["O", "4e", 0.4587, 0.0578, 0.2841]], "relaxed_in": "r²SCAN", "starting_structure": "a measured one from the Crystallography Open Database"}, "ground_state": {"method": "r²SCAN", "program": "dft", "energy_above_hull_meV_per_atom": 57, "magnetic_order": "none"}, "notes_on_the_results": {"notes": ["Holes, whose edge lies at a point near k = (0.22, 0.33, −0.44): 3.21 mₑ along c, 16.8 along b and 1800 normal to the bc plane, with a harmonic mean of 8.06. Their density-of-states mass, with all bands and valleys, is 14.4 mₑ. At the edge's own wavevector, the next band lies 0.03 eV lower. Among the states within 0.1 eV of the edge, that vertical distance falls to zero.", "A check of the slopes at some points suggests that the interpolation makes the holes about 9% too light."]}, "run_times": {"this_property": ["r²SCAN single point with band energies, 6 runs (72 atoms, 12 k-points): from 12 s (bands at 1 k-point) to 1.8 min (bands at 320 k-points) on 16 vCPUs (AMD EPYC), summing to 6.2 min.", "BoltzTraP2, band interpolation and Boltzmann transport (72 atoms, 6 bands, 422 irreducible k-points): 3 s on 4 vCPUs (AMD EPYC).", "Together these used 1.7 vCPU-hours."]}}